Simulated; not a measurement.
{"formula": "CaZn2IrO6", "space_group": "C2/c", "property": "electric field gradients and quadrupole couplings", "method": {"name": "r²SCAN", "program": "dft", "known_error": "These runs use the DFT code's usual PAW data, as the ground state did."}, "notes": ["The gradients are for atoms at rest. Vzz is the tensor's principal value of largest size. A coupling is the size of eQVzz/h, for the isotope's tabulated quadrupole moment Q (Stone, IAEA, INDC(NDS)-0833, 2021). A site's number counts its element's sites in the structure's order.", "Spin–orbit coupling is left out, which can move the gradients at and beside Ir. In our tests it moved some heavy elements' by next to nothing, and Bi's in Bi₂Se₃ by over half.", "The gradients are those of the magnetic state, whose order, uneven filling of the orbitals or slight distortion can give a site a gradient or an asymmetry that the structure's symmetry forbids. Where it makes a site's atoms differ, the largest is given. An NQR line leaves out the hyperfine field of that order, which would split it.", "The gradient at Ir depends on how its open d shell is filled, which spin–orbit coupling, left out here, can change. In our tests on four salts of Fe with nearly degenerate d orbitals, the splittings were mostly 1.6 to 3 times too large.", "The remaining notes are on the crystal's structure and ground state.", "The magnetic orders were compared without spin–orbit coupling, which is strong on Ir, and can change which is lowest.", "r²SCAN can choose the wrong magnetic order, or give one to a crystal that really has none."], "caution": "Some of these results are doubtful; see the notes after them.", "values": {"sites": {"Ca": {"Vzz_1e21_V_per_m2": 3.25, "asymmetry": 0.53, "isotope": "43Ca", "quadrupole_coupling_size_MHz": 3.21, "highest_NQR_line_MHz": 0.667}, "Zn": {"Vzz_1e21_V_per_m2": 3.64, "asymmetry": 0.71, "isotope": "67Zn", "quadrupole_coupling_size_MHz": 10.7, "highest_NQR_line_MHz": 2.98}, "Ir": {"Vzz_1e21_V_per_m2": -16.8, "asymmetry": 0.2, "Vzz_axis": "towards a neighbouring O", "isotope": "191Ir", "quadrupole_coupling_size_MHz": 332, "highest_NQR_line_MHz": 167}, "O1": {"Vzz_1e21_V_per_m2": 7.65, "asymmetry": 0.24, "isotope": "17O", "quadrupole_coupling_size_MHz": 4.73, "highest_NQR_line_MHz": 1.4}, "O2": {"Vzz_1e21_V_per_m2": 9.4, "asymmetry": 0.37, "isotope": "17O", "quadrupole_coupling_size_MHz": 5.82, "highest_NQR_line_MHz": 1.7}, "O3": {"Vzz_1e21_V_per_m2": -7.89, "asymmetry": 1.0, "isotope": "17O", "quadrupole_coupling_size_MHz": 4.88, "highest_NQR_line_MHz": 1.29}}}, "structure": {"cell": {"a": 9.416, "b": 9.428, "c": 5.55, "beta": 96.28}, "sites": [["Ca", "4e", 0, 0.0906, 0.25], ["Zn", "8f", 0.1778, 0.4075, 0.3015], ["Ir", "4e", 0, 0.7277, 0.25], ["O", "8f", 0.1039, 0.2707, 0.0624], ["O", "8f", 0.1164, 0.1156, 0.6375], ["O", "8f", 0.1275, 0.4122, 0.6369]], "relaxed_in": "r²SCAN", "starting_structure": "a calculated one from the Alexandria database"}, "ground_state": {"method": "r²SCAN", "program": "dft", "energy_above_hull_meV_per_atom": 56, "magnetic_order": "antiferromagnetic"}, "notes_on_the_results": {"notes": ["By Löwdin's projections in the DFT code, Ir's d orbitals hold 6.53 electrons, and dxy + dx²−y² − (dxz + dyz)/2 − dz² is +0.01, with z along the axis of Vzz. These counts move charge from anions to cations, so they compare only between sites with like neighbours, and to about 0.03 electron. A positive imbalance makes Vzz more positive, but uneven p orbitals, which aren't counted, often outweigh it.", "The gradient at Ir is less sure than the known error says.", "Where the asymmetry is near 1, Vzz's sign and axis say little.", "The remaining notes are on the crystal's structure and ground state.", "Without a U, the gap in r²SCAN of a compound with moments on an open d shell can be several times too narrow."]}, "run_times": {"this_property": ["r²SCAN single point with electric field gradients (20 atoms, 160 k-points, spin-polarised): 5.9 min on 4 vCPUs (Intel Xeon).", "r²SCAN single point (20 atoms, 160 k-points, spin-polarised): 56 s on 16 vCPUs (AMD EPYC).", "Together these used 39 vCPU-minutes."]}}